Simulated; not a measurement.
{"series": "The ions of WCp(CO)ₙ(NO), in the gas", "what_changes": "the number of CO ligands, n", "about": "These values are gathered from the members' own records, and the series may have further members that aren't given here. A pair of members is compared in the methods that have both. The methods disagree on it if two put it in opposite orders, each by more than any stated margin, and it's otherwise too close to tell if one is within that margin. Signs are counted likewise. A percentage is null where the mean size is within the margin. Agreement between methods doesn't show that they're right.", "quantities": [{"quantity": "the vertical ionisation energy, in eV", "methods_and_checks": ["Single points in PySCF, in a triple-zeta basis with diffuse functions (quadruple zeta for CCSD(T)), on ωB97X-D3(BJ) structures, with a shared spin–orbit shift and, unless the value is vertical, zero-point energy. A member may never have been made. The check that follows covers only the members that are marked as within it. On 24 measured vertical ionisation energies of transition metals' compounds (d⁰ and d¹⁰ halides and oxides, metallocenes and two carbonyls), ωB97M-V is off by a mean of 0.22 eV (2.3%), which passes the limit of 5% that was set beforehand, as do its trends."], "members": [{"member": "WCp(NO)", "note": "The methods disagree on the spin of WCp(NO): the singlet is lower in B2GP-PLYP-D3(BJ), by up to 0.64 eV. The relaxed WCp(NO) is taken as the triplet in every method. In ωB97M-V, WCp(NO)⁺ at the neutral's structure is a mixture of spins (⟨S²⟩ is 1.53, against 0.75 for a pure doublet), and no energy is corrected for that. Its own record has more doubts.", "ωB97M-V": 6.68, "PBE0-D3(BJ)": 6.69, "r²SCAN-D4": 6.73, "B2GP-PLYP-D3(BJ)": 6.75, "CCSD(T)": 6.82}, {"member": "WCp(CO)(NO)", "note": "The double hybrid lies 0.76 eV outside the other functionals' range for this value. Either side may be wrong, as where one determinant describes a species badly. In the reference determinant of B2GP-PLYP-D3(BJ), WCp(CO)(NO)⁺ at the neutral's structure is a mixture of spins (⟨S²⟩ is 1.55, against 0.75 for a pure doublet), which makes B2GP-PLYP-D3(BJ) less sure. Its own record has more doubts.", "ωB97M-V": 7.16, "PBE0-D3(BJ)": 7.18, "r²SCAN-D4": 7.18, "B2GP-PLYP-D3(BJ)": 7.95}, {"member": "WCp(CO)2(NO)", "note": "In the reference determinant of B2GP-PLYP-D3(BJ), WCp(CO)2(NO)⁺ at the neutral's structure is a mixture of spins (⟨S²⟩ is 1.13, against 0.75 for a pure doublet), which makes B2GP-PLYP-D3(BJ) less sure.", "ωB97M-V": 7.68, "PBE0-D3(BJ)": 7.79, "r²SCAN-D4": 7.81, "B2GP-PLYP-D3(BJ)": 8.29}], "agreement": {"margin": 0.05, "all methods": {"on_each_member's_sign": {"agree": 3, "disagree": 0}, "on_each_pair's_order": {"agree": 3, "disagree": 0}}, "PBE0-D3(BJ) against ωB97M-V": {"on_each_member's_sign": {"agree": 3, "disagree": 0}, "on_each_pair's_order": {"agree": 3, "disagree": 0}, "mean_difference": 0.0467, "mean_absolute_difference_as_percent_of_the_mean_size": 0.7, "mean_absolute_difference_in_changes_between_members_as_percent_of_their_mean_size": 10.0}, "r²SCAN-D4 against ωB97M-V": {"on_each_member's_sign": {"agree": 3, "disagree": 0}, "on_each_pair's_order": {"agree": 3, "disagree": 0}, "mean_difference": 0.0667, "mean_absolute_difference_as_percent_of_the_mean_size": 0.9, "mean_absolute_difference_in_changes_between_members_as_percent_of_their_mean_size": 11.0}, "B2GP-PLYP-D3(BJ) against ωB97M-V": {"on_each_member's_sign": {"agree": 3, "disagree": 0}, "on_each_pair's_order": {"agree": 3, "disagree": 0}, "mean_difference": 0.49, "mean_absolute_difference_as_percent_of_the_mean_size": 6.8, "mean_absolute_difference_in_changes_between_members_as_percent_of_their_mean_size": 72.0}}}, {"quantity": "the adiabatic ionisation energy, in eV", "methods_and_checks": ["Single points in PySCF, in a triple-zeta basis with diffuse functions (quadruple zeta for CCSD(T)), on ωB97X-D3(BJ) structures, with a shared spin–orbit shift and, unless the value is vertical, zero-point energy. A member may never have been made. Each ion has the lowest form that any start reached. Other isomers weren't searched for, and may lie lower. The check that follows covers only the members that are marked as within it. On 23 measured adiabatic ionisation energies of transition metals' compounds (small oxides, carbonyls, Cp compounds and three monofluorides), ωB97M-V is off by a mean of 0.22 eV (2.9%), which passes the limit of 5% that was set beforehand, as do its trends."], "members": [{"member": "WCp(NO)", "note": "The methods disagree on the spin of WCp(NO): the singlet is lower in B2GP-PLYP-D3(BJ), by up to 0.64 eV. The relaxed WCp(NO) is taken as the triplet in every method. The quintet of WCp(NO) lies too close to its triplet to be sure of its spin. Its own record has more doubts.", "ωB97M-V": 6.54, "PBE0-D3(BJ)": 6.52, "r²SCAN-D4": 6.56, "B2GP-PLYP-D3(BJ)": 6.6, "CCSD(T)": 6.59}, {"member": "WCp(CO)(NO)", "note": "The double hybrid lies 0.70 eV outside the other functionals' range for this value. Either side may be wrong, as where one determinant describes a species badly. The triplet of WCp(CO)(NO) lies too close to its singlet to be sure of its spin. Its own record has more doubts.", "ωB97M-V": 6.97, "PBE0-D3(BJ)": 7.05, "r²SCAN-D4": 7.1, "B2GP-PLYP-D3(BJ)": 7.81}, {"member": "WCp(CO)2(NO)", "note": "In the reference determinant of B2GP-PLYP-D3(BJ), WCp(CO)2(NO)⁺ is a mixture of spins (⟨S²⟩ is 1.18, against 0.75 for a pure doublet), which makes B2GP-PLYP-D3(BJ) less sure.", "ωB97M-V": 7.45, "PBE0-D3(BJ)": 7.64, "r²SCAN-D4": 7.73, "B2GP-PLYP-D3(BJ)": 8.18}], "agreement": {"margin": 0.05, "all methods": {"on_each_member's_sign": {"agree": 3, "disagree": 0}, "on_each_pair's_order": {"agree": 3, "disagree": 0}}, "PBE0-D3(BJ) against ωB97M-V": {"on_each_member's_sign": {"agree": 3, "disagree": 0}, "on_each_pair's_order": {"agree": 3, "disagree": 0}, "mean_difference": 0.0833, "mean_absolute_difference_as_percent_of_the_mean_size": 1.4, "mean_absolute_difference_in_changes_between_members_as_percent_of_their_mean_size": 23.1}, "r²SCAN-D4 against ωB97M-V": {"on_each_member's_sign": {"agree": 3, "disagree": 0}, "on_each_pair's_order": {"agree": 3, "disagree": 0}, "mean_difference": 0.143, "mean_absolute_difference_as_percent_of_the_mean_size": 2.1, "mean_absolute_difference_in_changes_between_members_as_percent_of_their_mean_size": 28.6}, "B2GP-PLYP-D3(BJ) against ωB97M-V": {"on_each_member's_sign": {"agree": 3, "disagree": 0}, "on_each_pair's_order": {"agree": 3, "disagree": 0}, "mean_difference": 0.543, "mean_absolute_difference_as_percent_of_the_mean_size": 7.8, "mean_absolute_difference_in_changes_between_members_as_percent_of_their_mean_size": 85.7}}}, {"quantity": "the adiabatic electron affinity, in eV", "methods_and_checks": ["Single points in PySCF, in a triple-zeta basis with diffuse functions (quadruple zeta for CCSD(T)), on ωB97X-D3(BJ) structures, with a shared spin–orbit shift and, unless the value is vertical, zero-point energy. A member may never have been made. Each ion has the lowest form that any start reached. Other isomers weren't searched for, and may lie lower. The check that follows covers only the members that are marked as within it. On 36 measured adiabatic electron affinities of transition metals' compounds (mostly oxides and carbonyls, with only two halides), ωB97M-V is off by a mean of 0.20 eV (9.8%), which passes the limit of 12% that was set beforehand, as do its trends."], "members": [{"member": "WCp(NO)", "note": "The methods disagree on the spin of WCp(NO): the singlet is lower in B2GP-PLYP-D3(BJ), by up to 0.64 eV. The relaxed WCp(NO) is taken as the triplet in every method. The quintet of WCp(NO) lies too close to its triplet to be sure of its spin. Its own record has more doubts.", "ωB97M-V": 1.39, "PBE0-D3(BJ)": 1.33, "r²SCAN-D4": 1.33, "B2GP-PLYP-D3(BJ)": 1.53, "CCSD(T)": 1.52}, {"member": "WCp(CO)(NO)", "note": "The triplet of WCp(CO)(NO) lies too close to its singlet to be sure of its spin. In the reference determinant of B2GP-PLYP-D3(BJ), WCp(CO)(NO)⁻ is a mixture of spins (⟨S²⟩ is 0.94, against 0.75 for a pure doublet), which makes B2GP-PLYP-D3(BJ) less sure. Its own record has more doubts.", "ωB97M-V": 1.63, "PBE0-D3(BJ)": 1.61, "r²SCAN-D4": 1.62, "B2GP-PLYP-D3(BJ)": 1.32}, {"member": "WCp(CO)2(NO)", "note": "In the reference determinant of B2GP-PLYP-D3(BJ), WCp(CO)2(NO)⁻ is a mixture of spins (⟨S²⟩ is 1.00, against 0.75 for a pure doublet), which makes B2GP-PLYP-D3(BJ) less sure.", "ωB97M-V": 0.74, "PBE0-D3(BJ)": 0.82, "r²SCAN-D4": 0.86, "B2GP-PLYP-D3(BJ)": 0.31}], "agreement": {"margin": 0.05, "all methods": {"on_each_member's_sign": {"agree": 3, "disagree": 0}, "on_each_pair's_order": {"agree": 2, "disagree": 1}}, "PBE0-D3(BJ) against ωB97M-V": {"on_each_member's_sign": {"agree": 3, "disagree": 0}, "on_each_pair's_order": {"agree": 3, "disagree": 0}, "mean_difference": 0.0, "mean_absolute_difference_as_percent_of_the_mean_size": 4.3, "mean_absolute_difference_in_changes_between_members_as_percent_of_their_mean_size": 15.7}, "r²SCAN-D4 against ωB97M-V": {"on_each_member's_sign": {"agree": 3, "disagree": 0}, "on_each_pair's_order": {"agree": 3, "disagree": 0}, "mean_difference": 0.0167, "mean_absolute_difference_as_percent_of_the_mean_size": 5.1, "mean_absolute_difference_in_changes_between_members_as_percent_of_their_mean_size": 20.2}, "B2GP-PLYP-D3(BJ) against ωB97M-V": {"on_each_member's_sign": {"agree": 3, "disagree": 0}, "on_each_pair's_order": {"agree": 2, "disagree": 1}, "mean_difference": -0.2, "mean_absolute_difference_as_percent_of_the_mean_size": 23.4, "mean_absolute_difference_in_changes_between_members_as_percent_of_their_mean_size": 64.0}}}, {"quantity": "the peak of the total cross section for ionisation by electrons, in Å²", "methods_and_checks": ["The binary-encounter-Bethe (BEB) model, on PySCF's Hartree–Fock orbitals with its threshold moved to DFT's ionisation energy, or on G₀W₀'s levels from ωB97X-D3(BJ). Both have core potentials beyond Ne. On 1 measured peak cross section of a transition metal's compound, BEB on Hartree–Fock's levels is off by 0.30 Å² (2.0%), but that is too few to judge."], "members": [{"member": "WCp(NO)", "note": "The quintet of WCp(NO) lies too close to its triplet to be sure of its spin. The methods disagree on the spin of WCp(NO): the singlet is lower in B2GP-PLYP-D3(BJ), by up to 0.64 eV. The relaxed WCp(NO) is taken as the triplet in every method. Its own record has more doubts.", "BEB on Hartree–Fock's levels": 18.2, "BEB on G₀W₀'s levels": 22.3}, {"member": "WCp(CO)(NO)", "note": "The triplet of WCp(CO)(NO) lies too close to its singlet to be sure of its spin.", "BEB on Hartree–Fock's levels": 21.3, "BEB on G₀W₀'s levels": 24.8}, {"member": "WCp(CO)2(NO)", "BEB on Hartree–Fock's levels": 23.0, "BEB on G₀W₀'s levels": 26.8}], "agreement": {"BEB on G₀W₀'s levels against BEB on Hartree–Fock's levels": {"on_each_member's_sign": {"agree": 3, "disagree": 0}, "on_each_pair's_order": {"agree": 3, "disagree": 0}, "mean_difference": 3.8, "mean_absolute_difference_as_percent_of_the_mean_size": 18.2, "mean_absolute_difference_in_changes_between_members_as_percent_of_their_mean_size": 12.5}}}, {"quantity": "the mean static electronic polarisability, in Å³", "methods_and_checks": ["ωB97M-V without its VV10 term, in PySCF, with all electrons in x2c-TZVPPall and diffuse functions. The polarisability is the electronic part alone, from the dipole in small static fields. The check that follows covers only the members that are marked as within it. On 16 measured polarisabilities (of hydrides, halides, three metallocenes and OsO4), ωB97M-V is off by a mean of 0.31 Å³ (3.6%), which passes the limit of 6% that was set beforehand, as do its trends."], "members": [{"member": "WCp(NO)", "note": "The quintet of WCp(NO) lies too close to its triplet to be sure of its spin. The methods disagree on the spin of WCp(NO): the singlet is lower in B2GP-PLYP-D3(BJ), by up to 0.64 eV. The relaxed WCp(NO) is taken as the triplet in every method. Its own record has more doubts.", "ωB97M-V": 18.3}, {"member": "WCp(CO)(NO)", "note": "The triplet of WCp(CO)(NO) lies too close to its singlet to be sure of its spin.", "ωB97M-V": 18.8}, {"member": "WCp(CO)2(NO)", "ωB97M-V": 20.7}]}]}